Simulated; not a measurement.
{"formula": "ZnS", "space_group": "F-43m", "property": "vacancy", "of": {"defect": "S vacancy", "charge": 0}, "method": {"name": "r²SCAN supercell, relaxed in a fixed cell", "program": "dft", "known_error": "In 25 pure metals the vacancy's energy was 0.3 eV from the measured one on average and up to 1.1 eV off, and five vacancies other than O's in compounds with a gap were 0.2 to 1.1 eV too low; no alloy or metallic compound was checked, and of magnetic compounds only two oxides, whose O vacancies were 0.3 and 0.9 eV too high."}, "notes": ["It is in a supercell of 64 atoms that repeats every 10.8 Å.", "In the compound the chemical potential of S is at most its element's, and wherever it is lower, the vacancy costs less by as much.", "Only the neutral defect was calculated, though in a crystal with a gap a charged one may cost less.", "The remaining notes are on the crystal's structure and ground state.", "The gap in r²SCAN is typically 20 to 30% too narrow, by our tests."], "values": {"formation_energy_with_its_atom_put_in_its_element_eV": 4.08, "the_same_with_no_atom_moved_eV": 4.59, "element_as": "orthorhombic S₈ (space group Fddd)", "change_of_net_moment_muB": 0.0}, "structure": {"cell": {"a": 5.39}, "sites": [["Zn", "4a", 0, 0, 0], ["S", "4c", 0.25, 0.25, 0.25]], "relaxed_in": "r²SCAN", "starting_structure": "a measured one from the Crystallography Open Database"}, "ground_state": {"method": "r²SCAN", "program": "dft", "energy_above_hull_meV_per_atom": 0, "magnetic_order": "none"}, "notes_on_the_results": {"notes": ["Relaxing moves the nearest atoms: 4 Zn by between 0.48 Å inwards and 0.40 Å outwards. The distances that shorten by 0.4 Å or more, to under 3.6 Å, are 3 Zn–Zn from 3.81 to 2.94 Å.", "The crystal's gap in r²SCAN is 2.70 eV, and the vacancy leaves no level deep in it, and no free electrons or holes. Its filled levels lie in the valence band or near it, so any electrons that it frees have gone there.", "A learned potential (PET-OMat) gave DFT its first guess. It also pushed the atoms around this vacancy to look for other minima, and the lowest that it reached in that way led DFT to the form that counts. Such a search can miss a still lower one. Also relaxed: the same site from its first guess, 0.06 eV higher (its largest move is Zn's 0.33 Å and its tightest new contact is Zn–Zn at 3.27 Å)."]}, "run_times": {"this_property": ["The learned potential PET-OMat, relaxations of a supercell with a vacancy (63 atoms, 1 defect position): 35 s on 16 vCPUs (AMD EPYC).", "r²SCAN relaxation in a fixed cell, 4 runs (4 k-points): from 22 s (63 atoms, 3 steps) to 2.4 min (64 atoms, 4 steps) on 16 vCPUs, summing to 4.6 min.", "r²SCAN single point, 9 runs: from 1 s (2 atoms, 864 k-points) to 89 s (63 atoms, 4 k-points, spin-polarised) on 4 vCPUs (AMD EPYC), summing to 7.8 min.", "r²SCAN single point, 2 runs (63 atoms, 3×3×3 k-mesh): 39 to 83 s each on 16 vCPUs (Intel Xeon).", "Together these used 2.4 vCPU-hours.", "Its runs, timed or not, include those on the perfect crystal, but not any shared ones behind its element's energy."]}}